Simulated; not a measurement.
{"formula": "CuTaN2", "space_group": "R-3m", "property": "electronic permittivity and Born charges", "method": {"name": "HSE06 perturbation theory, with the ions held, on the structure from r²SCAN", "program": "dft", "known_error": "In our tests of HSE06 on 19 crystals without moments, the electronic permittivity was typically 2% from the measured one, and at worst 35% too low."}, "notes": ["The indices and the reflectance, at normal incidence, hold well below the gap and above the vibrations, and the polarisability is by Clausius and Mossotti's relation. A single permittivity is a mean over directions, and the single index and the reflectance follow from the mean electronic permittivity. The principal indices are listed lowest first, and the birefringence is their spread.", "Tensors have x along a and y in the plane of a and b, and a Born tensor is that of the atom at its site's listed position, with a row for each direction of the field.", "The structure's stability wasn't tested in HSE06.", "The values leave out spin–orbit coupling."], "caution": "Some of these results are doubtful; see the notes after them.", "values": {"electronic_permittivity": 10.1, "refractive_index": 3.17, "principal_refractive_indices": [2.865, 3.317, 3.317], "birefringence": 0.452, "reflectance_below_the_gap": 0.271, "electronic_polarisability_Å3_per_formula_unit": 8.87, "electronic_permittivity_tensor": [[11.0, 0, 0], [0, 11.0, 0], [0, 0, 8.21]], "born_charges_e": [{"site": "Cu", "mean": 0.49, "tensor": [[0.47, 0, 0], [0, 0.47, 0], [0, 0, 0.54]]}, {"site": "Ta", "mean": 7.27, "tensor": [[8.79, 0, 0], [0, 8.79, 0], [0, 0, 4.22]]}, {"site": "N", "mean": -3.88, "tensor": [[-4.63, 0, 0], [0, -4.63, 0], [0, 0, -2.38]]}]}, "structure": {"cell": {"a": 3.139, "c": 17.389}, "sites": [["Cu", "3a", 0, 0, 0], ["Ta", "3b", 0, 0, 0.5], ["N", "6c", 0, 0, 0.1061]], "relaxed_in": "r²SCAN", "starting_structure": "a calculated one from the Materials Project"}, "ground_state": {"method": "r²SCAN", "program": "dft", "energy_above_hull_meV_per_atom": 149, "magnetic_order": "none"}, "notes_on_the_results": {"notes": ["Where the gap without exact exchange is narrow or closed, as it is here, HSE06's electronic permittivity can be far off.", "The remaining notes are on the crystal's structure and ground state.", "At its size, the gap in r²SCAN is typically 20 to 40% too narrow, by our tests, and can be under half the real one."]}, "run_times": {"this_property": ["HSE06 single point (4 atoms, 196 k-points): 9 s on 16 vCPUs (AMD EPYC).", "HSE06 DFPT permittivity and Born charges with their ground state (4 atoms, 196 k-points, 1,728-point k-mesh for the field's response in a reduced basis, 4,576-point k-mesh for the sum of the electric susceptibility, 4×4×4 k-mesh for the exact exchange in that response): 5.2 min on 32 vCPUs (AMD EPYC).", "Together these used 2.8 vCPU-hours."]}}